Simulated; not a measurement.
{"formula": "Mg2Cu6Al5", "space_group": "Pm-3", "property": "plasma frequency and Fermi velocity", "method": {"name": "r²SCAN", "program": "The DFT code and BoltzTraP2 26.3.1", "known_error": "In our tests on 28 metals, its plasma frequencies missed the measured ones by 13% in the median and were mostly too high, most of all in the magnets Fe and FeSn, at 1.7 and 2.6 times the measured."}, "notes": ["BoltzTraP2 interpolated the bands from 3298 irreducible k-points. The sums over the Fermi surface are at 300 K, without spin–orbit coupling. The plasma frequency is Drude's, unscreened. All electrons are taken to have one mean free path λ, which isn't calculated. Correlations that make electrons heavier are left out."], "structure": {"cell": {"a": 8.194}, "sites": [["Mg", "6f", 0.3208, 0, 0.5], ["Cu", "6e", 0.2274, 0, 0], ["Cu", "12k", 0.5, 0.2452, 0.3348], ["Al", "1b", 0.5, 0.5, 0.5], ["Al", "6g", 0.1666, 0.5, 0], ["Al", "8i", 0.2179, 0.2179, 0.2179]], "relaxed_in": "r²SCAN", "starting_structure": "a calculated one from the Materials Project"}, "values": {"plasma_frequency_eV": 4.23, "rms_fermi_velocity_1e5_m_per_s": 6.74, "resistivity_times_mean_free_path_1e-16_ohm_m2": 19.4}, "ground_state": {"method": "r²SCAN", "program": "dft", "energy_above_hull_meV_per_atom": 0, "magnetic_order": "none"}, "notes_on_the_results": {"notes": ["On their own k-mesh, these sums have 0.21 states per eV and atom at the Fermi level."]}, "run_times": {"this_property": ["r²SCAN single point with band energies, 25 runs (39 atoms, 5×5×5 k-mesh): from 17 s (bands at 15 k-points) to 2.7 min (bands at 320 k-points) on 16 vCPUs, summing to 40 min.", "BoltzTraP2, band interpolation and Boltzmann transport, 6 runs (39 atoms, 11 bands): from 3 s (15 irreducible k-points) to 23 s (1,168 irreducible k-points) on 4 vCPUs, summing to 47 s.", "BoltzTraP2, band interpolation and Boltzmann transport (39 atoms, 11 bands, 3,298 irreducible k-points): 91 s on 32 vCPUs (AMD EPYC).", "Together these used 11 vCPU-hours."]}}